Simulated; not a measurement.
{"series": "Ti adatoms at steps of Co", "what_changes": "the step", "about": "These values are gathered from the members' own records, and the series may have further members that aren't given here. A pair of members is compared in the methods that have both. The methods disagree on it if two put it in opposite orders, each by more than any stated margin, and it's otherwise too close to tell if one is within that margin. Signs are counted likewise. A percentage is null where the mean size is within the margin. Agreement between methods doesn't show that they're right.", "quantities": [{"quantity": "barrier for hopping along the step's foot, in eV", "methods_and_checks": ["Plane-wave PAW in the DFT code. Sites and paths were searched on a learned potential that was corrected to each member's first method, and were converged in every semilocal one, while any hybrid's values are single points. The steps lie only four to six rows apart, and wider terraces weren't tried. That, the slab's thinness and its k-mesh can each move a small value by a large part of itself. A barrier for hopping is the highest saddle on the lowest route that was found from the adatom's lowest site to a copy of it, less that site's energy. Against 5 measured barriers along steps, r²SCAN+rVV10's median error is 35% (0.27 eV), and against 10 measured Ehrlich–Schwoebel barriers it is 0.15 eV (120% of their mean size), with 0.68 eV the worst. PBEsol's are 39% and 136%, and RPBE's 30% and 98%. Always guessing the median measured value would err by 18% and 0.05 eV (44%), so both miss our marks. It was noticed afterwards that one measured descent probably counts from a trap at the step's brink. Counted so, r²SCAN+rVV10's median error falls to 0.10 eV (85%), which still misses. Real steps have kinks, at which descent can be easier."], "members": [{"member": "a B step (with a triangular microfacet) of Co(0001)", "note": "Its own record lists a doubt.", "RPBE": 0.102, "r²SCAN+rVV10": 0.087}, {"member": "a B step (with a triangular microfacet) of fcc Co(111)", "RPBE": 0.053, "r²SCAN+rVV10": 0.076}, {"member": "a close-packed step of fcc Co(100)", "RPBE": 0.186, "r²SCAN+rVV10": 0.118}, {"member": "an A step (with a square microfacet) of Co(0001)", "RPBE": 0.22, "r²SCAN+rVV10": 0.113}, {"member": "an A step (with a square microfacet) of fcc Co(111)", "RPBE": 0.069, "r²SCAN+rVV10": 0.039}], "agreement": {"margin": 0.02, "r²SCAN+rVV10 against RPBE": {"on_each_member's_sign": {"agree": 5, "disagree": 0}, "on_each_pair's_order": {"agree": 7, "disagree": 0, "too_close_to_tell": 3}, "mean_difference": -0.0394, "mean_absolute_difference_as_percent_of_the_mean_size": 38.6, "mean_absolute_difference_in_changes_between_members_as_percent_of_their_mean_size": 69.4}}}, {"quantity": "Ehrlich–Schwoebel barrier, by a hop, in eV", "methods_and_checks": ["Plane-wave PAW in the DFT code. Sites and paths were searched on a learned potential that was corrected to each member's first method, and were converged in every semilocal one, while any hybrid's values are single points. The steps lie only four to six rows apart, and wider terraces weren't tried. That, the slab's thinness and its k-mesh can each move a small value by a large part of itself. An Ehrlich–Schwoebel barrier is the descent's saddle less that of the terrace's hop. Against 5 measured barriers along steps, r²SCAN+rVV10's median error is 35% (0.27 eV), and against 10 measured Ehrlich–Schwoebel barriers it is 0.15 eV (120% of their mean size), with 0.68 eV the worst. PBEsol's are 39% and 136%, and RPBE's 30% and 98%. Always guessing the median measured value would err by 18% and 0.05 eV (44%), so both miss our marks. It was noticed afterwards that one measured descent probably counts from a trap at the step's brink. Counted so, r²SCAN+rVV10's median error falls to 0.10 eV (85%), which still misses. Real steps have kinks, at which descent can be easier."], "members": [{"member": "a B step (with a triangular microfacet) of Co(0001)", "note": "Its own record lists a doubt.", "r²SCAN+rVV10": 0.393}, {"member": "a B step (with a triangular microfacet) of fcc Co(111)", "RPBE": 0.808, "r²SCAN+rVV10": 1.111}, {"member": "a close-packed step of fcc Co(100)", "RPBE": 0.634, "r²SCAN+rVV10": 0.483}, {"member": "an A step (with a square microfacet) of Co(0001)", "r²SCAN+rVV10": 1.117}, {"member": "an A step (with a square microfacet) of fcc Co(111)", "RPBE": 0.85}]}, {"quantity": "Ehrlich–Schwoebel barrier, by exchange, in eV", "methods_and_checks": ["Plane-wave PAW in the DFT code. Sites and paths were searched on a learned potential that was corrected to each member's first method, and were converged in every semilocal one, while any hybrid's values are single points. The steps lie only four to six rows apart, and wider terraces weren't tried. That, the slab's thinness and its k-mesh can each move a small value by a large part of itself. An Ehrlich–Schwoebel barrier is the descent's saddle less that of the terrace's hop. Against 5 measured barriers along steps, r²SCAN+rVV10's median error is 35% (0.27 eV), and against 10 measured Ehrlich–Schwoebel barriers it is 0.15 eV (120% of their mean size), with 0.68 eV the worst. PBEsol's are 39% and 136%, and RPBE's 30% and 98%. Always guessing the median measured value would err by 18% and 0.05 eV (44%), so both miss our marks. It was noticed afterwards that one measured descent probably counts from a trap at the step's brink. Counted so, r²SCAN+rVV10's median error falls to 0.10 eV (85%), which still misses. Real steps have kinks, at which descent can be easier."], "members": [{"member": "a B step (with a triangular microfacet) of Co(0001)", "note": "Its own record lists a doubt.", "RPBE": 0.383, "r²SCAN+rVV10": 0.393}, {"member": "a B step (with a triangular microfacet) of fcc Co(111)", "RPBE": 0.37}, {"member": "a close-packed step of fcc Co(100)", "RPBE": 0.253}, {"member": "an A step (with a square microfacet) of Co(0001)", "RPBE": 0.503, "r²SCAN+rVV10": 0.678}, {"member": "an A step (with a square microfacet) of fcc Co(111)", "RPBE": 0.563}]}, {"quantity": "energy at the step's foot, from the terrace, in eV", "methods_and_checks": ["Plane-wave PAW in the DFT code. Sites and paths were searched on a learned potential that was corrected to each member's first method, and were converged in every semilocal one, while any hybrid's values are single points. The steps lie only four to six rows apart, and wider terraces weren't tried. That, the slab's thinness and its k-mesh can each move a small value by a large part of itself. It is negative where the step's foot binds the adatom more strongly than the terrace does. It wasn't checked against measurements."], "members": [{"member": "a B step (with a triangular microfacet) of Co(0001)", "note": "Its own record lists a doubt.", "RPBE": -0.436, "r²SCAN+rVV10": -0.503}, {"member": "a B step (with a triangular microfacet) of fcc Co(111)", "RPBE": -0.316, "r²SCAN+rVV10": -0.411}, {"member": "a close-packed step of fcc Co(100)", "RPBE": -0.436, "r²SCAN+rVV10": -0.739}, {"member": "an A step (with a square microfacet) of Co(0001)", "RPBE": -0.562, "r²SCAN+rVV10": -0.472}, {"member": "an A step (with a square microfacet) of fcc Co(111)", "RPBE": -0.45, "r²SCAN+rVV10": -0.339}], "agreement": {"margin": 0.02, "r²SCAN+rVV10 against RPBE": {"on_each_member's_sign": {"agree": 5, "disagree": 0}, "on_each_pair's_order": {"agree": 4, "disagree": 3, "too_close_to_tell": 3}, "mean_difference": -0.0528, "mean_absolute_difference_as_percent_of_the_mean_size": 30.3, "mean_absolute_difference_in_changes_between_members_as_percent_of_their_mean_size": 200.2}}}, {"quantity": "adsorption energy at the step's foot, in eV", "methods_and_checks": ["Plane-wave PAW in the DFT code. Sites and paths were searched on a learned potential that was corrected to each member's first method, and were converged in every semilocal one, while any hybrid's values are single points. The steps lie only four to six rows apart, and wider terraces weren't tried. That, the slab's thinness and its k-mesh can each move a small value by a large part of itself. An adsorption energy is from the clean slab and the free atom, and is negative where the atom binds. Against 26 measured adsorption energies of metal atoms, nearly all on metals, r²SCAN+rVV10's median error is 26% (0.53 eV; always guessing the measured median gives 15%), and it binds too strongly in 21. That misses our mark of 10%."], "members": [{"member": "a B step (with a triangular microfacet) of Co(0001)", "note": "Its own record lists a doubt.", "RPBE": -5.279, "r²SCAN+rVV10": -5.433}, {"member": "a B step (with a triangular microfacet) of fcc Co(111)", "RPBE": -5.254, "r²SCAN+rVV10": -5.529}, {"member": "a close-packed step of fcc Co(100)", "RPBE": -5.314, "r²SCAN+rVV10": -5.25}, {"member": "an A step (with a square microfacet) of Co(0001)", "RPBE": -5.365, "r²SCAN+rVV10": -5.41}, {"member": "an A step (with a square microfacet) of fcc Co(111)", "RPBE": -5.404, "r²SCAN+rVV10": -5.383}], "agreement": {"margin": 0.02, "r²SCAN+rVV10 against RPBE": {"on_each_member's_sign": {"agree": 5, "disagree": 0}, "on_each_pair's_order": {"agree": 2, "disagree": 8}, "mean_difference": -0.0778, "mean_absolute_difference_as_percent_of_the_mean_size": 2.1, "mean_absolute_difference_in_changes_between_members_as_percent_of_their_mean_size": 221.0}}}]}